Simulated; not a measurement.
{"formula": "Au5GaSn", "space_group": "P4/mmm", "property": "Mössbauer parameters", "of": {"nucleus": "197Au"}, "method": {"name": "r²SCAN", "program": "our DFT code", "known_error": "Those of linear gold(I) were 11 to 38% too small, and those of square-planar gold(III) up to 1.9 mm/s off, most of all where the measured one is near zero."}, "notes": ["Spin–orbit coupling is left out, which can move the gradients at and beside Au and Sn. In our tests it moved some heavy elements' by next to nothing, and Bi's in Bi₂Se₃ by over half."], "values": {"sites": {"Au1": {"isomer_shift_mm_per_s": null, "quadrupole_splitting_mm_per_s": -0.8, "Vzz_1e21_V_per_m2": -7.54, "asymmetry": 0, "Vzz_axis": "along c"}, "Au2": {"isomer_shift_mm_per_s": null, "quadrupole_splitting_mm_per_s": 0.65, "Vzz_1e21_V_per_m2": 5.64, "asymmetry": 0.71, "Vzz_axis": "along c"}}}, "structure": {"cell": {"a": 4.218, "c": 7.496}, "sites": [["Au", "1a", 0, 0, 0], ["Au", "4i", 0, 0.5, 0.291], ["Ga", "1d", 0.5, 0.5, 0.5], ["Sn", "1c", 0.5, 0.5, 0]], "relaxed_in": "r²SCAN", "starting_structure": "a calculated one from the Alexandria database"}, "ground_state": {"method": "r²SCAN", "program": "our DFT code", "energy_above_hull_meV_per_atom": 91, "magnetic_order": "none"}, "repeats": [{"of": "a Mössbauer calculation", "report": ["Where the record gives no value, any figure that this repeat has for it isn't a value either.", "Mössbauer parameters of ¹⁹⁷Au, by VASP in r²SCAN, for the crystal at rest and without moments. Every atom is held where it was in our DFT code's calculation of the quadrupole splitting.", "Au1: quadrupole splitting −0.65 mm/s, from Vzz = −6.08 along c and η = 0.", "Au2: quadrupole splitting +0.58 mm/s, from Vzz = +5.25 along c and η = 0.50.", "The isomer shift isn't repeated, since VASP gives no density at a nucleus.", "Vzz is in 10²¹ V/m², and the splitting is for Q = +547 mb.", "Spin–orbit coupling is left out, which can move the gradients at and beside Au and Sn.", "The number of sites follows from the structure, which the repeat holds, so it isn't checked.", "In our repeats of about 150 crystals, VASP's gradients of over 10²¹ V/m² at Os to Hg differed in size from those of our DFT code by a median 19%, and were the larger four times in five."]}], "notes_on_the_results": {"notes": ["The parameters are for atoms at rest. Velocities are for the γ ray of 77.3 keV. The splitting has the sign of eQVzz, for the ground level's tabulated quadrupole moment Q of +547 mb (Stone, IAEA, INDC(NDS)-0833, 2021). A site's number counts its element's sites in the structure's order.", "At Au1 the isomer shift comes out as −0.05 mm/s.", "At Au2 the isomer shift comes out as +1.31 mm/s.", "By Löwdin's projections in our DFT code, Au1's d orbitals hold 9.74 electrons, and dxy + dx²−y² − (dxz + dyz)/2 − dz² is −0.05, with z along the axis of Vzz; Au2's d orbitals hold 9.70 electrons, and dxy + dx²−y² − (dxz + dyz)/2 − dz² is +0.02, with z along the axis of Vzz. These counts move charge from anions to cations, so they compare only between sites with like neighbours, and to about 0.03 electron. A positive imbalance makes Vzz more positive, but uneven p orbitals, which aren't counted, often outweigh it.", "The isomer shift is against a source in Pt, from the density at the nucleus by a straight line that is fitted to the measured shifts of 12 sites. It misses those by nearly a fifth of their range, so the shift isn't given as a value."]}, "run_times": {"this_property": ["Our DFT code, r²SCAN single point with electric field gradients (7 atoms, 3,072 k-points): 47 s on 4 vCPUs (Intel Xeon).", "Our DFT code, r²SCAN single point with electric field gradients on a coarser k-mesh as a check (7 atoms, 1,440 k-points): 37 s on 4 vCPUs (Intel Xeon).", "Our DFT code, r²SCAN single point (7 atoms, 648 k-points): 26 s on 4 vCPUs (Intel Xeon).", "Together these used 7.3 vCPU-minutes."]}}